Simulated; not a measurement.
{"formula": "La2MgMoO6", "space_group": "P2_1/c", "property": "refractive index and optical absorption", "method": {"name": "r²SCAN+U by independent particles, moved to HSE06's gap, without excitons, local fields, phonons or spin–orbit coupling", "program": "dft", "known_error": "We have no test on magnets, and in our tests on 54 other crystals with direct gaps over 1.2 eV, it missed the refractive index measured below the gap by 3% on average."}, "notes": ["In a magnet one shift for all transitions is crude, and those within an ion's own shell, which colour many such crystals, are missing. r²SCAN+U misplaces the f levels of La, so the transitions from or to them are unreliable.", "The onsets share the error of HSE06's gap. In our one test on a magnet of a 4d or 5d metal HSE06's gap was about 2 eV wider than the measured one, and in 44 magnetic insulators of 3d metals it missed by 0.7 eV on average.", "The remaining notes are on the crystal's structure and ground state.", "The gap in r²SCAN+U may be too narrow, but a U on Mo or W can also open a gap in a crystal that is really a metal.", "r²SCAN+U can choose the wrong magnetic order, or give one to a crystal that really has none."], "caution": "Some of these results are doubtful; see the notes after them.", "values": {"refractive_index_at_long_wavelengths": 2.19, "electronic_permittivity": 4.81, "refractive_index_at_589_nm": 2.25, "refractive_index_at_589_nm_by_polarisation": {"at 11° from a": 2.19, "along b": 2.28, "at 24° from c": 2.29}, "birefringence_at_long_wavelengths": 0.034, "birefringence_at_589_nm": 0.1, "abbe_number": null, "onset_of_direct_absorption_at_1_per_μm_eV": 1.97, "onset_above_band_gap_eV": 0.11, "onset_of_direct_absorption_at_10_per_μm_eV": 3.91, "direct_absorption_at_589_nm_per_μm": 2.3, "efficiency_of_an_ideal_solar_cell_0.5_μm_thick_by_direct_absorption_percent": 11.7}, "structure": {"cell": {"a": 5.643, "b": 5.705, "c": 9.675, "beta": 125.12}, "sites": [["La", "4e", 0.2356, 0.0417, 0.7477], ["Mg", "2a", 0, 0, 0], ["Mo", "2d", 0.5, 0, 0.5], ["O", "4e", 0.1556, 0.2099, 0.4508], ["O", "4e", 0.25, 0.7159, 0.4536], ["O", "4e", 0.342, 0.0222, 0.2538]], "relaxed_in": "r²SCAN+U (U = 2.7 eV on Mo)", "starting_structure": "a calculated one from the Alexandria database"}, "ground_state": {"method": "r²SCAN+U", "program": "dft", "energy_above_hull_meV_per_atom": 0, "magnetic_order": "antiferromagnetic"}, "notes_on_the_results": {"notes": ["Every transition is moved up by 0.27 eV, which makes the least direct gap 1.90 eV, as in HSE06. The band gap in HSE06 is 1.86 eV, and without phonons nothing is absorbed between the two.", "The transition across r²SCAN+U's least direct gap is weak: its Kane energy 2|p|²/m is 0.01 eV, as a mean over polarisations. No transition at that point up to 3.0 eV higher has a mean Kane energy of 1 eV.", "The polarisations' onsets lie close together: their spread, from where one reaches 1 per μm to where all do, is 0.07 eV.", "Up to 9 eV, the mean ε₂, smoothed by 0.1 eV, has 5 peaks, of which the lowest in energy and the most prominent are 0.42 at 2.1 eV, 2.2 at 4.4 eV, 4.4 at 6.4 eV and 7.1 at 8.3 eV.", "Light of 589 nm lies above the direct gap, so the index there is the real part of a complex one, which we haven't tested and which can change fast with the wavelength. The mean index doesn't rise from 656 nm to 486, where it is 2.31 and 2.28, so it has no Abbe number.", "Sunlight (AM1.5G) offers 17.9 mA/cm² above the band gap of 1.86 eV, of which a film 500 nm thick on a mirror, with no reflection at its front, absorbs 8.2. With only the radiative loss of a perfect absorber with that gap, a film's efficiency would be 11.7%.", "HSE06 can hold up moments and open a false gap in a compound of a 4d or 5d metal that is really a metal, as many ruthenates and molybdates are."]}, "run_times": {"this_property": ["HSE06 single point with band energies, 2 runs (40 atoms, 18 k-points, bands at 7 k-points, spin-polarised): 2.3 to 2.5 min each on 32 vCPUs (AMD EPYC).", "PBEsol+U single point, 2 runs (40 atoms, 6 k-points, spin-polarised): 19 to 28 s each on 4 vCPUs (AMD EPYC).", "PBEsol+U search for the lowest filling of the orbitals (40 atoms, 6 k-points, spin-polarised, light settings): 4.8 min on 4 vCPUs (AMD EPYC).", "r²SCAN+U single point with independent-particle optics (40 atoms, 96 k-points, 393 bands, k·p interpolation between the k-points, spin-polarised): 8.1 min on 16 vCPUs (AMD EPYC).", "r²SCAN+U single point with independent-particle optics (40 atoms, 96 k-points, 1 k-point for the optics, 172 empty bands, spin-polarised): 6.2 min on 16 vCPUs (AMD EPYC).", "Together these used 6.7 vCPU-hours."]}}